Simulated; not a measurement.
{"formula": "Rb2KNiF6", "space_group": "I4/mmm", "property": "dielectric response", "method": {"name": "r²SCAN+U (U = 2.4 eV on Ni) finite displacements for the vibrations and the Born charges, by forces and Berry phases, and HSE06 perturbation theory for the electronic permittivity, at 0 K, in its magnetic order", "program": "dft", "known_error": "In our tests of this method on magnetic insulators in which HSE06 gave a value, most of them with a U, the electronic permittivity was typically 5% from the measured one (12 crystals, whose mean errors reached 10%), and the static one typically 7% (15, many measured at room temperature, whose mean errors reached 21%)."}, "notes": ["Perturbation theory here doesn't take r²SCAN with spin, so the electronic permittivity is HSE06's, on the same structure.", "The indices and the reflectance, at normal incidence, hold well below the gap and above the vibrations, and the polarisability is by Clausius and Mossotti's relation. A single permittivity is a mean over directions, and the single index and the reflectance follow from the mean electronic permittivity. The principal indices are listed lowest first, and the birefringence is their spread.", "Tensors have x along a and y in the plane of a and b, and a Born tensor is that of the atom at its site's listed position, with a row for each direction of the field. An element's sites are numbered in the structure's order.", "The listed frequencies are harmonic, at Γ and transverse, with each degenerate set given once, and a negative one is imaginary. Stability away from Γ wasn't calculated.", "The remaining notes are on the crystal's structure and ground state.", "In our tests on five chlorides and bromides, the gap in r²SCAN with a U was up to 1.5 eV too narrow. We have tested no fluoride, whose gap may be several eV too narrow.", "r²SCAN+U can choose the wrong magnetic order, or give one to a crystal that really has none.", "With a U, an order of the d orbitals can distort a crystal far more than it really does."], "caution": "Some of these results are doubtful; see the notes after them.", "structure": {"cell": {"a": 6.234, "c": 8.538}, "sites": [["Rb", "4d", 0, 0.5, 0.25], ["K", "2a", 0, 0, 0], ["Ni", "2b", 0, 0, 0.5], ["F", "4e", 0, 0, 0.2912], ["F", "8h", 0.2823, 0.2823, 0]], "relaxed_in": "r²SCAN+U (U = 2.4 eV on Ni)", "starting_structure": "a calculated one from the Materials Project"}, "values": {"static_permittivity": 7.12, "electronic_permittivity": 2.21, "ionic_permittivity": 4.91, "refractive_index": 1.49, "principal_refractive_indices": [1.478, 1.478, 1.499], "birefringence": 0.021, "reflectance_below_the_gap": 0.038, "electronic_polarisability_Å3_per_formula_unit": 11.4, "static_permittivity_tensor": [[6.98, 0, 0], [0, 6.98, 0], [0, 0, 7.41]], "electronic_permittivity_tensor": [[2.18, 0, 0], [0, 2.18, 0], [0, 0, 2.25]], "born_charges_e": [{"site": "Rb", "mean": 1.23, "tensor": [[1.21, 0, 0], [0, 1.21, 0], [0, 0, 1.25]]}, {"site": "K", "mean": 1.31}, {"site": "Ni", "mean": 2.29, "tensor": [[2.25, 0, 0], [0, 2.25, 0], [0, 0, 2.36]]}, {"site": "F1", "mean": -0.92, "tensor": [[-0.58, 0, 0], [0, -0.58, 0], [0, 0, -1.62]]}, {"site": "F2", "mean": -1.05, "tensor": [[-1.21, -0.37, 0], [-0.37, -1.21, 0], [0, 0, -0.73]]}], "infrared_active_frequencies_cm-1": [75, 79, 181, 184, 197, 297, 324, 478, 631], "permittivity_that_each_adds": [1.34, 2.34, 0.52, 0.28, 0.01, 0.0, 0.01, 0.32, 0.1], "other_optical_frequencies_cm-1": [-13, 25, 71, 72, 166, 183, 230, 256, 471, 568], "highest_polar_longitudinal_frequency_cm-1": 672}, "ground_state": {"method": "r²SCAN+U", "program": "dft", "energy_above_hull_meV_per_atom": 0, "magnetic_order": "ferromagnetic", "kind_of_order_is_decided_in_this_method": false}, "notes_on_the_results": {"notes": ["Of the 4.91 that the ions add to the mean permittivity, 2.34 comes from the vibration at 79 cm⁻¹ (kinetic energy 55% Rb, 27% F and 12% Ni), 1.34 from that at 75 cm⁻¹ (55% Rb, 27% F and 12% Ni) and 0.52 from that at 181 cm⁻¹ (57% K and 43% F).", "The lowest optical vibration's kinetic energy is 100% F, and the highest one's 59% F and 41% Ni.", "The lowest frequency is too near zero to tell whether the crystal would distort, since for such a vibration a real one under 29 cm⁻¹ can't be told from an imaginary one.", "By site, the lowest vibration's kinetic energy is 52% F2 and 48% F1.", "Where the gap without exact exchange is narrow or closed, as it is here, HSE06's electronic permittivity can be far off.", "The structure's symmetry forbids piezoelectricity.", "For comparison, the crystal was relaxed again and calculated wholly in PBEsol, with a U of 6.2 eV on Ni. Its volume there is 0.2% smaller. Its gap on the k-mesh is then 1.12 eV. That gives a mean electronic permittivity of 2.43 and no firm static one, with the lowest vibration at 38i cm⁻¹. That relaxation, and any run in PBEsol with phonons or Berry phases, count in this record's times, but not in its values.", "The remaining notes are on the crystal's structure and ground state.", "The crystal's relaxation began in space group Fm-3m with 10 atoms in the primitive cell, and didn't keep that symmetry.", "The magnetic order is undecided, since the lowest states are too close to rank with confidence."]}, "run_times": {"this_property": ["r²SCAN+U finite-difference Γ-point phonons with their ground state (10 atoms, 5×5×5 k-mesh, spin-polarised): 51 s on 16 vCPUs (AMD EPYC).", "r²SCAN+U single point with Berry-phase polarisation, 10 runs (10 atoms, 6×6×6 k-mesh, spin-polarised): 15 to 29 s each on 4 vCPUs (AMD EPYC), summing to 4.1 min.", "r²SCAN+U single point with Berry-phase polarisation, 3 runs (10 atoms, 6×6×6 k-mesh, spin-polarised): 18 to 27 s each on 16 vCPUs (AMD EPYC), summing to 63 s.", "HSE06 single point (10 atoms, 75 k-points, spin-polarised): 79 s on 16 vCPUs (AMD EPYC).", "HSE06 DFPT permittivity and Born charges with their ground state (10 atoms, 75 k-points, further k-points of its own for the field's response, spin-polarised): 2.1 min on 32 vCPUs (AMD EPYC).", "PBEsol+U single point, 5 runs (10 atoms, spin-polarised): from 6 s (3×3×3 k-mesh, light settings) to 12 s (6×6×6 k-mesh) on 4 vCPUs (AMD EPYC), summing to 40 s.", "PBEsol+U search for the lowest filling of the orbitals, 2 runs (10 atoms, 16 k-points, spin-polarised, light settings): 4 to 13 s each on 4 vCPUs (AMD EPYC).", "PBEsol+U relaxation (10 atoms, 75 k-points, spin-polarised, 6 steps): 14 s on 4 vCPUs (AMD EPYC).", "PBEsol+U single point with band energies, 3 runs (10 atoms, 6×6×6 k-mesh, spin-polarised): from 13 s (bands at 23 k-points) to 17 s (bands at 59 k-points) on 4 vCPUs (AMD EPYC), summing to 43 s.", "PBEsol+U DFPT Γ-point phonons, permittivity and Born charges with their ground state (10 atoms, 5×5×5 k-mesh, further k-points of its own for the field's response, spin-polarised): 41 s on 16 vCPUs (AMD EPYC).", "Together these used 2.6 vCPU-hours."]}}